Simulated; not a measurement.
{"formula": "CoPtNpO6", "space_group": "P-31c", "property": "relaxed structure and formation energy", "method": {"name": "r²SCAN+U (U = 2.3 eV on Co and 1 eV on Np)", "program": "dft", "known_error": "On 18 oxides and halides of Np and Pu in our tests, each left out of the fit of its elements' energies, it missed measured formation enthalpies by 0.04 eV per atom on average, but, partly against estimated enthalpies, it put some halides 0.05 to 0.27 too low."}, "notes": ["A learned potential took the relaxation's first steps, and DFT finished it. No distortion of lower symmetry was looked for, except any that an order of spins or orbitals brings, so the crystal may be unstable against one.", "The values with spin–orbit coupling rest on a further run, with no atom moved and the spins started along c. All the others leave it out.", "The hull is built from a list of measured and predicted phases of these elements, in the same method. Most of those were relaxed by a learned potential and then loosely by DFT, which in a few left the potential's cell as it was.", "The energies of the metals with a U, and of O₂, F₂ and Cl₂, each have a shift that is fitted to measured formation enthalpies.", "The formation energy is relative to Co's fitted energy, fcc Pt, Np's fitted energy and O₂'s fitted energy.", "Our list of phases has no other structure of this formula, so none was compared.", "The moments on neptunium are the spins alone, without the orbital moment, which opposes the spin and is usually as large or larger. The real moments on neptunium, and their order, may be quite different, or they may vanish.", "Neptunium has no stable isotope, so this crystal is radioactive.", "The formation energy isn't corrected for spin–orbit coupling.", "In our tests on oxides, the gap in r²SCAN with a U missed measured ones by 0.5 eV on average, and was about as often too wide as too narrow.", "r²SCAN+U can choose the wrong magnetic order, or give one to a crystal that really has none."], "caution": "Some of these results are doubtful; see the notes after them.", "values": {"formation_energy_eV_per_atom": -1.774, "energy_above_hull_meV_per_atom": 66, "band_gap_eV": 1.62, "gap_is_direct": false, "least_direct_gap_eV": 1.65, "density_g_per_cm3": 9.16, "volume_Å3_per_atom": 11.83, "magnetic_order": "ferromagnetic", "kind_of_order_is_decided_in_this_method": true, "net_moment_μB_per_formula_unit": 4.0, "band_gap_with_spin_orbit_eV": 1.57, "dimensions_of_bonding": 3, "is_polar": false, "nearest_neighbours_Å": {"Pt–O": 2.02, "Np–O": 2.08, "Co–O": 2.1}, "neighbours": {"Co": "6 O at 2.10 Å [CoO₆ octahedron]", "Pt": "6 O at 2.02 Å [PtO₆ octahedron]", "Np": "6 O at 2.08 Å [NpO₆ octahedron, angles 84 to 94°]", "O": "1 Pt at 2.02 Å, 1 Np at 2.08 Å and 1 Co at 2.10 Å"}, "shortest_distances_of_other_pairs_Å": {"Pt–Np": 3.0, "Co–Pt": 3.77, "Co–Np": 3.77}, "lowest_mixture_of_other_formulas": [{"formula": "PtO2", "space_group": "Pnnm", "share_of_atoms": 0.333, "formation_energy_eV_per_atom": -0.724, "structure_is_from": "the Materials Project"}, {"formula": "Co3O4", "space_group": "Fd-3m", "share_of_atoms": 0.259, "formation_energy_eV_per_atom": -1.309, "structure_is_from": "the Materials Project"}, {"formula": "Np2O5", "space_group": "C2/c", "share_of_atoms": 0.259, "formation_energy_eV_per_atom": -3.232, "structure_is_from": "the Materials Project"}, {"formula": "NpO3", "space_group": "I4/mcm", "share_of_atoms": 0.148, "formation_energy_eV_per_atom": -2.846, "structure_is_by_analogy": true}], "energy_above_that_mixture_meV_per_atom": 66}, "structure": {"cell": {"a": 5.203, "c": 9.083}, "sites": [["Co", "2b", 0, 0, 0], ["Pt", "2c", "1/3", "2/3", 0.25], ["Np", "2d", "2/3", "1/3", 0.25], ["O", "12i", 0.0091, 0.3413, 0.128]], "relaxed_in": "r²SCAN+U (U = 2.3 eV on Co and 1 eV on Np)", "before_relaxation": {"source": "a calculated one from the Alexandria database", "space_group": "P-31c", "cell": {"a": 5.231, "c": 9.239}, "sites": [["Co", "2b", 0, 0, 0], ["Pt", "2c", "1/3", "2/3", 0.25], ["Np", "2d", "2/3", "1/3", 0.25], ["O", "12i", 0.0067, 0.3392, 0.1282]]}}, "notes_on_the_results": {"notes": ["Through its 6 O, Co shares corners with 6 Pt and 6 Np. Through its 6 O, Pt shares edges with 3 Np, and corners with 6 Co. Through its 6 O, Np shares edges with 3 Pt, and corners with 6 Co.", "Occupations of the d and f shells' natural orbitals, out of 1 for each spin, with U = 2.3 eV on Co and 1 eV on Np: Co, majority 1.00, 0.99 × 2, 0.98 × 2 and minority 0.98 × 2, 0.11 × 2, 0.04; Np, majority 1.00, 0.41 × 2, 0.37, 0.13, 0.12 × 2 and minority 0.26 × 2, 0.25, 0.12, 0.11 × 2, 0.01. These 5f orbitals are found without spin–orbit coupling, which would mix them, so the real states are combinations of them.", "The electrons with a U may settle in several states, and this is the lowest that a search found in this cell.", "The band gap is indirect, from Γ to L. Both edges of the gap belong to the majority spin. The least direct gap within one spin lies at Γ."]}, "run_times": {"relaxation_and_ground_state": ["The learned potential PET-OMat, first guess at the structure, which DFT may not use (18 atoms): 9 s on 4 vCPUs (AMD EPYC).", "r²SCAN+U single point, 9 runs (18 atoms): from 17 s (48 k-points, light settings) to 63 s (48 k-points, spin-polarised) on 4 vCPUs (Intel Xeon), summing to 4.8 min.", "r²SCAN+U single point, 8 runs (spin-polarised): from 12 s (18 atoms, 196 k-points) to 2.0 min (36 atoms, 96 k-points) on 16 vCPUs, summing to 5.4 min.", "r²SCAN+U search for the lowest filling of the orbitals, 2 runs (18 atoms, 18 k-points, spin-polarised, light settings): 19 s to 5.2 min each on 4 vCPUs (Intel Xeon).", "r²SCAN+U relaxation (18 atoms, 48 k-points, spin-polarised, 5 steps): 63 s on 16 vCPUs (Intel Xeon).", "r²SCAN+U single point with band energies, 3 runs (18 atoms, 192 k-points, spin-polarised): from 36 s (bands at 52 k-points) to 52 s (bands at 21 k-points) on 16 vCPUs (Intel Xeon), summing to 2.2 min.", "r²SCAN+U single point with band energies (18 atoms, 48 k-points, bands at 17 k-points, spin-polarised): 84 s on 4 vCPUs (Intel Xeon).", "r²SCAN+U+SOC single point with band energies (18 atoms, 48 k-points, bands at 17 k-points): 3.6 min on 16 vCPUs (Intel Xeon).", "Together these used 4.1 vCPU-hours."]}}